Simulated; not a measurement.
{"formula": "SrMoO4", "space_group": "P2_1/c", "property": "orbital make-up of the electronic states", "method": {"name": "r²SCAN, with Löwdin's projections of the states", "program": "our DFT code", "known_error": "In our tests on 61 crystals, our DFT code and VASP agreed within 0.05 eV on a centre and 1 point on a share nine times in ten, but another choice of orbitals often changes a share by 10 to 60% of itself, and typically moves a centre by 0.1 eV, or by 0.3 for an early metal's d and 0.7 for a metal's p."}, "notes": ["Our DFT code projects the states on free atoms' orbitals, made orthogonal by Löwdin's method, and our own script averages over energy, so counts and shares are approximate.", "A shell's centre is the mean energy of the middle 80% of its filled states, over all its element's atoms, and its marks are the means around their 10% and 90% points. Its count includes its share of the bonds, so a formally empty shell has one too.", "What a shell has below the lowest energy that is counted, as in the 2s bands of N, O and F, is left out, so its count can be short.", "Energies are from the valence-band top, and states are counted down to −12 eV. A shell may have gaps between its marks, so its centre is a mean and needn't be a level. Weight in a distant band can pull a mark far out, and the centre too.", "The shares of the highest filled and the lowest empty state are means over any states that are degenerate with them. Those within 0.3 eV can differ, since a flatter band nearby can outweigh that state.", "The rest of the states lies in shells that aren't named, such as most elements' outer s, or in no orbital, as between the atoms. Most metals' empty p shells aren't projected on, so their neighbours' counts and shares take in part of that weight.", "The empty d shell of Sr is projected on for the shares, and not for the counts.", "The d shell of Sr is wide enough to take in part of the neighbours' states, so its weight in the filled states can be too high.", "The remaining notes are on the crystal's structure and ground state.", "In a wide-gap oxide of Ti, V, Nb, Ta, Mo or W, the gap in r²SCAN is typically 0 to 15% below the measured edge of absorption, by our tests."], "structure": {"cell": {"a": 7.088, "b": 7.521, "c": 8.726, "beta": 126.66}, "sites": [["Sr", "4e", 0.1727, 0.1522, 0.2731], ["Mo", "4e", 0.3152, 0.6653, 0.1965], ["O", "4e", 0.1239, 0.6498, 0.6116], ["O", "4e", 0.1845, 0.0025, 0.7486], ["O", "4e", 0.3373, 0.6043, 0.0128], ["O", "4e", 0.392, 0.2188, 0.113]], "relaxed_in": "r²SCAN", "starting_structure": "a guess, made by putting other elements into another crystal's structure, and relaxing or resizing it with learned potentials"}, "values": {"filled_shells": {"Mo 4d": {"electrons_per_atom": 3.4, "centre_eV": -3.35, "lower_mark_eV": -3.9, "upper_mark_eV": -2.7}, "O 2p": {"electrons_per_atom": 4.8, "centre_eV": -1.61, "lower_mark_eV": -3.6, "upper_mark_eV": -0.3}}, "shares_within_0.3_eV_of_the_valence_band_top_percent": {"O 2p": 97, "Sr 4d": 1, "the rest": 2}, "shares_within_0.3_eV_of_the_conduction_band_bottom_percent": {"Mo 4d": 57, "O 2p": 35, "Sr 4d": 3, "the rest": 6}, "shares_of_the_highest_filled_state_percent": {"O 2p": 98, "the rest": 1}, "shares_of_the_lowest_empty_state_percent": {"Mo 4d": 57, "O 2p": 31, "Sr 4d": 5, "the rest": 7}}, "ground_state": {"method": "r²SCAN", "program": "our DFT code", "energy_above_hull_meV_per_atom": 53, "magnetic_order": "none"}, "notes_on_the_results": {"notes": ["The remaining notes are on the crystal's structure and ground state.", "The crystal lies 53 meV per atom above another structure of this formula, one from the Materials Project in space group I4_1/a."]}, "run_times": {"this_property": ["Our DFT code, r²SCAN single point with density of states, 2 runs (24 atoms, 4×4×4 k-mesh, 8×8×8 k-mesh for the density of states): 48 to 57 s each on 16 vCPUs (AMD EPYC).", "Of these, the runs added for the analysis of the shells (methods run: r²SCAN) used 13 vCPU-minutes.", "Of these, the runs added for the analysis of the band edges (methods run: r²SCAN) used 15 vCPU-minutes.", "A calculation may also rest on runs that weren't added for it."]}}